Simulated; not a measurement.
{"reaction": "GeCl3(NEt2) → GeCl2(NEt2) + Cl", "what": "Loss of Cl from trichloro(diethylamino)germane as a radical, in the gas", "ligands": {"NEt2": "diethylamido"}, "about": "Each species is calculated as one uncharged molecule in vacuum, in its lowest form found, whatever its form in a real solid, liquid or vapour. Molecules are chosen to fill series, and some have never been made.", "series": ["Loss of Cl from MCl3(NEt2) as a radical, in the gas", "Loss of X from Ge(NEt2)X3 as a radical, in the gas", "Loss of Cl from GeCl3Z as a radical, in the gas"], "method": {"program": "The DFT code, in Gaussian basis sets, with all electrons and scalar relativity (X2C).", "structures": "Shapes, conformers and spins were searched with the learned potential OrbMol-v2. The lowest few of each spin were then relaxed in PBE0-D3(BJ), which also gave the harmonic vibrations. That used x2c-TZVPPall on C and H, and the energies' basis on other atoms.", "energies": "Single points on those structures, each with a search for lower electronic states, in x2c-TZVPPall (quadruple zeta from K on) with added diffuse functions, and with no counterpoise correction. Open shells are unrestricted, and so is a singlet where that lowers it. Each species has the spin that is lowest in ωB97M-V, which is the main method. ωB97M(2) is a double hybrid.", "CCSD(T)": "On restricted Hartree–Fock orbitals, in x2c-TZVPPall, plus MP2's change on going to x2c-QZVPPall with added diffuse functions. Hf to Hg instead have cc-pwCVTZ-PP and cc-pwCVQZ-PP, with core potentials. The valence is correlated, with any shells just under it, and the rest is frozen. It isn't extrapolated to a complete basis.", "thermal_terms": "An ideal gas at 1 bar, of rigid rotors with PBE0-D3(BJ)'s unscaled harmonic vibrations. The entropy of modes under about 100 cm⁻¹ is damped by Grimme's formula. Only one conformer counts, so entropies and free energies of floppy molecules are rough. All the methods share these terms, and the spin–orbit shift.", "charges_and_bond_orders": "Intrinsic charges and spin populations come from the DFT code's own form of intrinsic atomic orbitals, and bond orders are Wiberg–Mayer indices in similar orbitals.", "spin_orbit_coupling": "Only degenerate radicals' first-order lowering is counted, from their PBE0 orbitals, or for a free atom from the DFT code's built-in PBE atom."}, "check_against_measurements": "On 36 measured main-group bond enthalpies (nearly all to H, halogens or alkyls, and none of them to Ga or In), ωB97M-V is off by a mean of 10 kJ/mol (3.1%), and passes the marks that were set beforehand. Its changes between like molecules are 18% off, and 40 of the 40 clear ones have the right sign. The other methods' mean errors are PBE0-D3(BJ) 4.7% on 39, r²SCAN-D4 5.4% on 39, ωB97M(2) 3.3%, CCSD(T) 3.3% on 38. Cases that the two ωB97M functionals were probably fitted to don't count for those.", "check_of_the_search": "Of 139 random reactions that were searched again, with 2.5 times the effort and other random starts, 0 of 263 species and 2 of 32 saddles came out over 4 kJ/mol lower. The largest fall in a barrier was 41 kJ/mol (13%). The reaction enthalpies moved by a mean of 0.1 kJ/mol (0.04%). That leaves out 1 whose repeat hadn't ended.", "products_less_reactants": {"enthalpy_at_298_K_kJ_per_mol": {"ωB97M-V": 368.1, "PBE0-D3(BJ)": 358.5, "r²SCAN-D4": 349.7, "ωB97M(2)": 373.3, "CCSD(T)": 370.4}, "agreement": "The 5 values agree on its sign. They span 24 kJ/mol, or 6% of ωB97M-V's.", "its_parts_kJ_per_mol": {"ωB97M-V electronic energy": 375.8, "spin–orbit shift": -3.7, "PBE0-D3(BJ) zero-point energy": -6.8, "heating to 298 K": 2.8}, "PBE0-D3(BJ)_entropy_at_298_K_J_per_mol_K": 144, "ωB97M-V_Gibbs_energy_at_1_bar_kJ_per_mol": {"298 K": 325, "500 K": 296, "700 K": 266}, "D3(BJ)_dispersion's_part_of_PBE0's_value_kJ_per_mol": 9.1}, "the_broken_bond_in_PBE0-D3(BJ)": {"ligand": "Cl", "distances_Å": {"Ge–Cl": 2.147}, "bond_order": 0.83, "relaxed_force_constant_N_per_m": 234, "ligand's_intrinsic_charge_e": -0.31, "ligand's_Bader_charge_e": -0.55, "electronic_energy_to_part_the_unrelaxed_fragments_kJ_per_mol": 378, "their_relaxation_afterwards_kJ_per_mol": {"the rest": -13, "the ligand": 0}}, "ceilings_on_the_rate": {"method": "A rough ceiling, as no path was searched: the equilibrium constant, times the rate at which the two products would rejoin if every collision of hard spheres 5 Å across did so, and at most kT/h. A barrier to rejoining, a change of spin or the need to line up makes the real rate lower, perhaps by powers of ten. It's the forward rate alone, in the high-pressure limit, so a small molecule at a reactor's pressure can be far slower, and a surface far faster. The rates aren't checked against measurements, and an error of 10 kJ/mol changes one 8-fold at 300 °C. The methods share their entropies, whose error can be tenfold too, and isn't in the spread.", "200 °C": {"log10_of_the_rate_per_s": {"ωB97M-V": -23.3, "PBE0-D3(BJ)": -22.2, "r²SCAN-D4": -21.2, "ωB97M(2)": -23.8, "CCSD(T)": -23.5}, "spread_across_methods_in_powers_of_ten": 2.6, "in_ωB97M-V": {"set_by": "the products' parting", "ΔH_kJ_per_mol": 368, "log10_of_the_prefactor_of_exp(−ΔH/RT)_per_s": 17.4}}, "300 °C": {"log10_of_the_rate_per_s": {"ωB97M-V": -16.2, "PBE0-D3(BJ)": -15.3, "r²SCAN-D4": -14.5, "ωB97M(2)": -16.6, "CCSD(T)": -16.4}, "spread_across_methods_in_powers_of_ten": 2.1, "in_ωB97M-V": {"set_by": "the products' parting", "ΔH_kJ_per_mol": 368, "log10_of_the_prefactor_of_exp(−ΔH/RT)_per_s": 17.4}}, "400 °C": {"log10_of_the_rate_per_s": {"ωB97M-V": -11.2, "PBE0-D3(BJ)": -10.5, "r²SCAN-D4": -9.8, "ωB97M(2)": -11.6, "CCSD(T)": -11.4}, "spread_across_methods_in_powers_of_ten": 1.8, "in_ωB97M-V": {"set_by": "the products' parting", "ΔH_kJ_per_mol": 368, "log10_of_the_prefactor_of_exp(−ΔH/RT)_per_s": 17.4}}}, "species": [{"species": "GeCl3(NEt2)", "name": "trichloro(diethylamino)germane", "formula": "C4H10Cl3GeN", "spin": "singlet", "starts_relaxed": {"by the learned potential": 32, "by DFT, until clearly higher": 3}, "in_PBE0-D3(BJ)": {"bonds_to_the_centre": [{"ligand": "Cl", "count": 2, "distances_Å": {"Ge–Cl": 2.125}, "bond_order": 0.89, "relaxed_force_constant_N_per_m": 261, "ligand's_intrinsic_charge_e": -0.28}, {"ligand": "Cl", "count": 1, "distances_Å": {"Ge–Cl": 2.147}, "bond_order": 0.83, "relaxed_force_constant_N_per_m": 234, "ligand's_intrinsic_charge_e": -0.31}, {"ligand": "NEt2", "count": 1, "distances_Å": {"Ge–N": 1.794}, "bond_order": 0.9, "relaxed_force_constant_N_per_m": 352, "ligand's_intrinsic_charge_e": -0.22}], "angles_degrees": {"Cl–Ge–Cl": [106, 107, 109], "Cl–Ge–N": [109, 110, 115]}, "centre's_charge_e": {"intrinsic": 1.1, "Bader": 2.03}, "dipole_moment_D": 3.07, "highest_filled_level_eV": -7.16, "orbital_gap_eV": 5.68, "zero_point_energy_kJ_per_mol": 378.1, "entropy_at_298_K_J_per_mol_K": 482, "strongest_harmonic_infrared_bands_[cm⁻¹,km/mol]": [[426, 72], [446, 79], [1214, 88], [3056, 59], [3132, 65]], "atoms_Å": "Ge 0.000 0.000 0.000; Cl 0.349 1.142 1.757; Cl -0.789 -1.897 0.624; Cl -1.541 0.923 -1.139; C 3.170 -1.661 0.038; C 2.773 -0.233 -0.299; N 1.496 -0.084 -0.987; C 1.364 -0.744 -2.282; C 2.326 -0.188 -3.314; H 3.287 -2.273 -0.858; H 4.124 -1.668 0.568; H 2.423 -2.138 0.676; H 3.543 0.231 -0.923; H 2.732 0.364 0.613; H 0.342 -0.586 -2.634; H 1.497 -1.830 -2.194; H 2.209 0.892 -3.407; H 3.366 -0.400 -3.060; H 2.128 -0.644 -4.286"}}, {"species": "GeCl2(NEt2)", "name": "dichloro(diethylamido)germanium", "formula": "C4H10Cl2GeN", "spin": "doublet", "⟨S²⟩_in_ωB97M-V": 0.759, "starts_relaxed": {"by the learned potential": 32, "by DFT, until clearly higher": 3}, "in_PBE0-D3(BJ)": {"bonds_to_the_centre": [{"ligand": "Cl", "count": 2, "distances_Å": {"Ge–Cl": 2.187}, "bond_order": 0.88, "relaxed_force_constant_N_per_m": 194, "ligand's_intrinsic_charge_e": -0.32}, {"ligand": "NEt2", "count": 1, "distances_Å": {"Ge–N": 1.853}, "bond_order": 1.01, "relaxed_force_constant_N_per_m": 209, "ligand's_intrinsic_charge_e": -0.07}], "angles_degrees": {"Cl–Ge–Cl": [107], "Cl–Ge–N": [103, 104]}, "centre's_charge_e": {"intrinsic": 0.71, "Bader": 1.4}, "centre's_intrinsic_spin_population": 0.41, "dipole_moment_D": 4.35, "highest_filled_level_eV": -6.48, "orbital_gap_eV": 2.77, "zero_point_energy_kJ_per_mol": 371.3, "entropy_at_298_K_J_per_mol_K": 461, "strongest_harmonic_infrared_bands_[cm⁻¹,km/mol]": [[369, 60], [391, 88], [3036, 54], [3053, 48], [3132, 60]], "atoms_Å": "Ge 0.000 0.000 0.000; Cl -0.994 -1.201 1.533; Cl 2.078 -0.681 -0.103; C -2.914 0.568 -1.926; C -2.170 -0.741 -1.706; N -0.730 -0.611 -1.589; C -0.008 -0.368 -2.827; C 0.311 -1.676 -3.534; H -3.981 0.379 -2.058; H -2.555 1.094 -2.811; H -2.789 1.226 -1.064; H -2.540 -1.234 -0.806; H -2.365 -1.423 -2.541; H -0.583 0.292 -3.485; H 0.927 0.148 -2.599; H -0.596 -2.232 -3.776; H 0.939 -2.303 -2.901; H 0.843 -1.477 -4.467"}}, {"species": "Cl", "name": "chlorine atom", "formula": "Cl", "smiles": "[Cl]", "spin": "doublet", "⟨S²⟩_in_ωB97M-V": 0.752}], "run_times": ["search over shapes, conformers and spins, with the learned potential OrbMol-v2, 2 runs (18 to 19 atoms): 113 to 140 s each on 4 vCPUs (AMD EPYC).", "PBE0-D3(BJ) relaxations and vibrations, in the DFT code, 2 runs (18 to 19 atoms): 481 to 503 s each on 8 vCPUs (AMD EPYC).", "single points in four functionals, with PBE0's charges and bond orders, in the DFT code, 2 runs (18 to 19 atoms): 122 to 176 s each on 8 vCPUs (AMD EPYC).", "PBE0-D3(BJ) relaxations and vibrations, in the DFT code (1 atoms): 5 s on 4 vCPUs (Intel Xeon).", "single points in four functionals, with PBE0's charges and bond orders, in the DFT code (1 atoms): 7 s on 4 vCPUs (Intel Xeon).", "CCSD(T) in a triple-zeta basis, and MP2 in a quadruple-zeta one, in the DFT code (19 atoms): 604 s on 32 vCPUs (AMD EPYC).", "CCSD(T) in a triple-zeta basis, and MP2 in a quadruple-zeta one, in the DFT code (18 atoms): 42 s on one H200.", "CCSD(T) in a triple-zeta basis, and MP2 in a quadruple-zeta one, in the DFT code (1 atoms): 4 s on 4 vCPUs (AMD EPYC).", "PBE0-D3(BJ) single points of the two unrelaxed fragments, in the DFT code (18 atoms): 13 s on 8 vCPUs (AMD EPYC)."]}